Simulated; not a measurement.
{"formula": "MoO(AsO4)", "space_group": "P4/n", "property": "Bader charges", "method": {"name": "r²SCAN+U+rVV10 (U = 2.7 eV on Mo), with Bader's analysis of the density", "program": "our DFT code", "known_error": "In our tests on over 100 crystals, our DFT code's and VASP's mean charges of an element differed by 0.01 e in the median, and by about 0.3 e at most, in perchlorates, where our DFT code's match a calculation with all the electrons."}, "notes": ["Sites are numbered by element in the order of the structure's list, and are given only where an element's atoms differ by 0.05 e or more.", "A Bader charge is not an oxidation state: in a salt it's usually smaller, and in an alloy it also counts how the atoms share the space.", "Our own script averages the atoms' charges, and gives any maximum of the density on a bond between two like atoms of a non-metal or metalloid to those atoms.", "The remaining notes are on the crystal's structure and ground state.", "r²SCAN+U+rVV10 can choose the wrong magnetic order, or give one to a crystal that really has none.", "A U can give moments to a compound with one d electron that really has none, as it does the metal SrVO₃, and VO₂, whose ions really pair."], "caution": "The crystal's structure or ground state is in some doubt; see the notes after the results.", "structure": {"origin_choice": 2, "cell": {"a": 6.323, "c": 4.154}, "sites": [["Mo", "2c", 0.25, 0.25, 0.3233], ["As", "2a", 0.25, 0.75, 0], ["O", "2c", 0.25, 0.25, 0.7298], ["O", "8g", 0.0466, 0.6666, 0.7711]], "relaxed_in": "r²SCAN+U+rVV10 (U = 2.7 eV on Mo)", "starting_structure": "a guess, made by putting other elements into another crystal's structure, and relaxing or resizing it with learned potentials"}, "values": {"mean_charges_e": {"Mo": 2.69, "As": 2.91, "O": -1.12}, "charges_of_unlike_sites_e": {"O1": -0.9, "O2": -1.18}, "mean_basin_volumes_Å3": {"Mo": 9.9, "As": 7.4, "O": 13.2}}, "ground_state": {"method": "r²SCAN+U+rVV10", "program": "our DFT code", "energy_above_hull_meV_per_atom": 0, "magnetic_order": "antiferromagnetic"}, "notes_on_the_results": {"notes": ["The remaining notes are on the crystal's structure and ground state.", "Learned potentials relaxed some other structures of this formula and put them higher, and DFT didn't calculate them, so one may still be lower.", "The gap in r²SCAN+U+rVV10 may be too narrow, but a U on Mo or W can also open a gap in a crystal that is really a metal."]}, "run_times": {"this_property": ["Our DFT code, r²SCAN+U+rVV10 single point with Bader charges (28 atoms, 108 k-points, spin-polarised): 37 s on 16 vCPUs (AMD EPYC)."]}}